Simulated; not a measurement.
{"material": "amorphous Zr₅₄Hf₄₆ oxide", "family": "amorphous high-κ oxides", "design": {"base": "Hf", "second": "Zr", "second_percent": 54, "third": null, "third_percent": 0, "fourth": null, "fourth_percent": 0, "nitrogen": 0}, "nominal_atomic_percent": {"Hf": 15.33, "O": 66.67, "Zr": 18.0}, "method": "One cell of this glass, which learned potentials quenched from the melt and DFT then relaxed. One cell's values scatter about the glass's. Springs kept the hot anions from pairing. So fast a quench leaves more disorder than a real glass has, and the composition may really crystallise or unmix. VASP then calculated the cells in r²SCAN+rVV10 at one k-point, without spin. A learned potential proposes how the ions follow a strain or a field, and directions in which it slides are pinned. That can leave one cell's modulus a fifth too high. The moduli are Voigt's averages, an upper bound. Neighbours are counted within 1.32 times the cation's usual distance to its three nearest anions, and their means are over the cations. The mean bond length averages each kind of bond's median. The formation energy is from the elements' crystals and molecules, with no correction. The electrons' responses are plain r²SCAN's. The spectrum is of independent electrons on a finer mesh, with the empty bands raised by HSE06's shift. Tauc's line is fitted where α is 30,000 to 200,000 per cm, and no gap is given where it ends well below the cells' lowest transitions. The index is at 633 nm, from ε∞ in a finite field, with that spectrum's dispersion.", "check_against_measurements": {"summary": "Against measurements on dense films and bulk glasses of oxides and oxynitrides, this method's mean error, and its root-mean-square error in a change, were: density 1% low and 5% (45 cases); Young's modulus 18% low and 21% (29 cases); index 1% high and 3% (34 cases); dielectric constant κ 3% low and 37% (76 cases); Tauc gap 13% low and 23% (31 cases, and 1 with no value). Over amorphous materials of all sorts, they were 1% high and 2% for 50 bond lengths, and 1% high and 13% for 53 coordination numbers. No formation energy or thermal conductivity was compared.", "properties": {"density": {"bar": "met", "least_change_taken_as_resolved": "12%"}, "Young's modulus": {"bar": "missed, with an error in a change of 21% (23% among films), against a bar of 11% and 64% for predicting no change", "least_change_taken_as_resolved": "26%"}, "refractive index": {"bar": "missed, with an error in a change of 4.1% among films, against a bar of 3.5% and 19% for predicting no change", "least_change_taken_as_resolved": "7%"}, "dielectric constant κ": {"bar": "missed, with an error in a change of 37% (45% among films), against a bar of 15% and 90% for predicting no change", "least_change_taken_as_resolved": "57%"}, "Tauc gap": {"bar": "missed, with an error in a change of 23%, against a bar of 9% and 39% for predicting no change", "least_change_taken_as_resolved": "26%"}, "mean bond length": {"bar": "missed, with an error in a change of 2.7% among films, against a bar of 2% and 22% for predicting no change", "least_change_taken_as_resolved": "4%"}, "mean coordination number": {"bar": "missed, with an error in a change of 13% (15% among films), against a bar of 10% and 69% for predicting no change", "least_change_taken_as_resolved": "17%"}}}, "known_limit": "In the comparison with measurements, five of nine films with much La or Zr had a calculated κ of 1.6 to 1.8 times the measured one, though two of LaLuO₃ had a third too little. So a rise in κ that comes from adding either may not be real.", "atoms_in_the_cell": {"Hf": 15, "O": 66, "Zr": 18}, "density_g_per_cm3": 6.935, "youngs_modulus_gpa": 127.687, "mean_coordination": 6.333, "mean_bond_length_angstrom": 2.121, "formation_energy_ev_per_atom": -3.647, "bulk_modulus_gpa": 109.528, "shear_modulus_gpa": 48.896, "failures": [], "structure_from_the_learned_potential": {"cubic_cell_side_angstrom": 10.875, "positions_angstrom": {"Hf": [[6.866, 0.289, 10.329], [5.321, 2.852, 0.982], [5.252, 5.034, 6.44], [6.505, 8.074, 6.017], [10.263, 4.672, 7.611], [2.234, 4.671, 6.148], [3.805, 2.285, 3.999], [8.43, 5.168, 1.343], [5.626, 8.298, 10.632], [6.054, 5.33, 3.145], [7.247, 5.414, 8.852], [0.365, 4.235, 3.335], [4.304, 10.443, 1.974], [1.505, 1.074, 2.423], [9.924, 7.865, 9.397]], "O": [[7.429, 1.942, 3.726], [6.442, 4.481, 1.259], [1.118, 5.861, 7.419], [2.526, 2.277, 9.163], [4.183, 9.988, 10.564], [5.058, 3.451, 3.022], [2.298, 10.228, 1.474], [8.753, 0.862, 0.318], [5.33, 1.128, 9.04], [6.877, 2.473, 10.488], [6.186, 6.266, 4.946], [1.372, 10.471, 9.346], [6.355, 6.568, 10.151], [10.077, 2.569, 3.699], [0.171, 0.07, 6.765], [0.876, 1.768, 0.554], [7.894, 4.502, 3.462], [1.752, 7.163, 2.198], [4.944, 0.438, 3.933], [9.377, 8.374, 2.942], [8.405, 4.682, 10.288], [2.078, 8.6, 5.616], [9.874, 4.527, 5.642], [9.264, 9.766, 9.469], [8.011, 10.605, 3.066], [3.191, 8.625, 8.468], [3.663, 6.179, 5.546], [0.981, 3.201, 6.844], [6.199, 9.462, 9.012], [7.798, 9.612, 6.335], [5.325, 8.724, 1.709], [1.038, 7.836, 9.126], [10.371, 1.284, 9.027], [3.619, 8.982, 3.562], [3.564, 7.311, 10.696], [8.202, 1.354, 6.136], [3.576, 5.095, 7.745], [1.86, 5.492, 10.203], [8.483, 3.579, 7.981], [3.83, 3.46, 5.654], [9.128, 6.293, 8.293], [10.571, 0.226, 2.121], [7.217, 6.708, 2.192], [1.44, 4.413, 1.603], [1.424, 5.524, 4.472], [7.325, 9.33, 0.435], [2.384, 0.551, 4.218], [0.227, 8.93, 0.323], [5.82, 0.77, 1.177], [3.513, 1.613, 1.941], [9.208, 3.215, 1.218], [2.758, 0.033, 7.078], [1.903, 2.879, 3.608], [10.193, 8.69, 7.447], [10.103, 5.646, 2.48], [6.307, 6.564, 7.401], [4.117, 6.112, 2.787], [3.764, 3.964, 0.333], [6.461, 8.995, 4.228], [5.883, 4.054, 8.221], [6.546, 3.553, 5.857], [9.409, 6.89, 0.287], [4.88, 9.063, 6.46], [7.9, 1.006, 8.664], [10.834, 3.764, 9.404], [5.527, 0.727, 6.505]], "Zr": [[10.592, 0.03, 10.768], [7.435, 8.742, 2.431], [2.79, 7.197, 4.06], [10.612, 7.522, 1.815], [1.674, 3.41, 10.519], [9.176, 10.618, 7.502], [2.969, 5.728, 1.144], [8.928, 2.727, 9.99], [6.57, 2.177, 7.599], [4.579, 10.383, 8.178], [6.959, 0.214, 4.793], [8.385, 3.307, 4.996], [1.264, 9.227, 7.375], [3.541, 10.123, 5.195], [2.666, 6.519, 8.753], [1.253, 1.499, 7.904], [8.917, 1.476, 2.383], [2.322, 9.111, 10.526]]}}, "structure_relaxed_by_dft": {"cubic_cell_side_angstrom": 10.878, "positions_angstrom": {"Hf": [[6.875, 0.276, 10.33], [5.329, 2.857, 0.958], [5.252, 5.035, 6.45], [6.497, 8.07, 6.012], [10.282, 4.662, 7.598], [2.247, 4.676, 6.153], [3.799, 2.294, 3.978], [8.434, 5.174, 1.338], [5.617, 8.294, 10.647], [6.054, 5.314, 3.143], [7.273, 5.42, 8.848], [0.35, 4.239, 3.368], [4.295, 10.452, 1.954], [1.48, 1.065, 2.43], [9.923, 7.87, 9.408]], "O": [[7.424, 1.935, 3.736], [6.453, 4.482, 1.247], [1.118, 5.862, 7.414], [2.523, 2.264, 9.176], [4.174, 9.983, 10.606], [5.08, 3.434, 3.003], [2.274, 10.239, 1.476], [8.749, 0.861, 0.312], [5.333, 1.125, 9.054], [6.883, 2.484, 10.457], [6.17, 6.261, 4.942], [1.368, 10.466, 9.346], [6.408, 6.588, 10.158], [10.073, 2.552, 3.686], [0.175, 0.066, 6.762], [0.87, 1.769, 0.559], [7.901, 4.499, 3.469], [1.764, 7.184, 2.195], [4.945, 0.445, 3.93], [9.375, 8.367, 2.964], [8.421, 4.684, 10.286], [2.082, 8.605, 5.612], [9.929, 4.497, 5.606], [9.243, 9.766, 9.483], [8.005, 10.6, 3.071], [3.189, 8.64, 8.474], [3.666, 6.206, 5.58], [1.003, 3.203, 6.852], [6.174, 9.464, 9.037], [7.782, 9.613, 6.353], [5.332, 8.734, 1.726], [1.036, 7.828, 9.13], [10.37, 1.283, 9.016], [3.607, 9.001, 3.546], [3.583, 7.314, 10.693], [8.206, 1.352, 6.145], [3.573, 5.081, 7.749], [1.879, 5.495, 10.204], [8.492, 3.59, 7.968], [3.849, 3.488, 5.619], [9.158, 6.284, 8.301], [10.558, 0.212, 2.097], [7.207, 6.699, 2.194], [1.424, 4.429, 1.606], [1.448, 5.528, 4.472], [7.317, 9.331, 0.443], [2.386, 0.569, 4.218], [0.217, 8.924, 0.314], [5.831, 0.788, 1.171], [3.503, 1.605, 1.938], [9.198, 3.211, 1.216], [2.754, 0.036, 7.075], [1.894, 2.888, 3.589], [10.187, 8.698, 7.46], [10.109, 5.648, 2.485], [6.334, 6.566, 7.4], [4.114, 6.097, 2.799], [3.755, 3.961, 0.348], [6.454, 9.0, 4.235], [5.886, 4.068, 8.233], [6.555, 3.564, 5.871], [9.415, 6.896, 0.297], [4.881, 9.08, 6.46], [7.902, 1.001, 8.67], [10.85, 3.771, 9.395], [5.527, 0.738, 6.511]], "Zr": [[10.593, 0.028, 10.764], [7.432, 8.738, 2.436], [2.798, 7.2, 4.071], [10.617, 7.527, 1.832], [1.679, 3.412, 10.536], [9.177, 10.624, 7.502], [2.956, 5.734, 1.152], [8.937, 2.73, 9.994], [6.574, 2.19, 7.627], [4.575, 10.397, 8.166], [6.951, 0.206, 4.805], [8.387, 3.293, 5.001], [1.262, 9.223, 7.372], [3.542, 10.134, 5.181], [2.665, 6.529, 8.744], [1.26, 1.487, 7.902], [8.903, 1.466, 2.376], [2.314, 9.106, 10.537]]}}, "run_times": ["melt and quench on the learned potential PET-MAD-S 1.6 (with VASP's single points, to correct its pressure), 6 runs (99 to 102 atoms): 7,047 to 10,570 s each on 4 vCPUs (AMD EPYC).", "r²SCAN+rVV10 relaxation in VASP, 6 runs (99 to 102 atoms): 249 to 470 s each on 16 vCPUs (AMD EPYC, Intel Xeon).", "r²SCAN response to a field in VASP, 4 runs (99 to 102 atoms): 1,124 to 2,109 s each on 16 vCPUs (AMD EPYC, Intel Xeon).", "r²SCAN+rVV10 force constants in VASP, 4 runs (99 to 102 atoms): 477 to 1,053 s each on 16 vCPUs (AMD EPYC, Intel Xeon).", "r²SCAN+rVV10 elastic constants in VASP, 6 runs (99 to 102 atoms): 745 to 2,240 s each on 16 vCPUs (AMD EPYC, Intel Xeon).", "HSE06 levels in VASP, 4 runs (99 to 102 atoms): 198 to 410 s each on 16 vCPUs (AMD EPYC).", "r²SCAN optical spectrum in VASP, 4 runs (99 to 102 atoms): 616 to 945 s each on 16 vCPUs (AMD EPYC)."]}